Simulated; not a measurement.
{"formula": "PtTeIBr", "space_group": "P2_1/m", "property": "band gap", "method": {"name": "HSE06, without phonons or spin–orbit coupling, but for the values that name the coupling", "program": "dft", "known_error": "In our tests on nine compounds of Pd, Pt or Ir without moments, none an oxide, fluoride or chloride, HSE06 missed the measured gap by 0.3 eV on average, either way."}, "notes": ["HSE06's band edges were sought on its k-mesh, at points where the ground state's bands lie at or near their edges, and where its own levels pointed to a narrower gap. So a place that symmetry doesn't fix is usually taken from those bands, and is only rough.", "The change that spin–orbit coupling makes to the gap is from HSE06 made self-consistent with it.", "Coordinates of k are in the reciprocal axes of the conventional cell."], "structure": {"cell": {"a": 6.944, "b": 3.988, "c": 8.504, "beta": 109.1}, "sites": [["Pt", "2e", 0.2479, 0.25, 0.0119], ["Te", "2e", 0.9825, 0.25, 0.1686], ["I", "2e", 0.482, 0.25, 0.805], ["Br", "2e", 0.7964, 0.25, 0.5685]], "relaxed_in": "r²SCAN+rVV10", "starting_structure": "a calculated one, made by putting other elements into a structure from the Materials Project or the Crystallography Open Database and relaxing it with the learned potential PET-OMat"}, "values": {"band_gap_eV": 0.39, "gap_type": "indirect", "valence_top_at": "Γ", "conduction_bottom_at": "near k = (0, 0.43, 0)", "least_direct_gap_eV": 1.1, "least_direct_gap_at": "near k = (0.49, 0.16, 0.03)", "band_gap_with_spin_orbit_eV": 0.29, "least_direct_gap_with_spin_orbit_eV": 1.05}, "ground_state": {"method": "r²SCAN+rVV10", "program": "dft", "energy_above_hull_meV_per_atom": 3, "band_gap_eV": 0.19, "band_gap_with_spin_orbit_eV": 0.1, "magnetic_order": "none"}, "notes_on_the_results": {"notes": ["The remaining notes are on the crystal's structure and ground state.", "The crystal's relaxation began in space group P-1 with 8 atoms in the primitive cell, and ended within 0.03 Å of the higher symmetry of space group P2_1/m."]}, "run_times": {"this_property": ["HSE06 single point with band energies, 2 runs (8 atoms): 41 s (72 k-points, bands at 7 k-points) and 50 s (20 k-points, bands at 2 k-points) on 16 vCPUs (Intel Xeon).", "HSE06 single point (8 atoms, 72 k-points): 31 s on 16 vCPUs (Intel Xeon).", "HSE06+SOC single point with band energies (8 atoms, 20 k-points, bands at 2 k-points): 2.2 min on 16 vCPUs (Intel Xeon).", "Together these used 67 vCPU-minutes."]}}